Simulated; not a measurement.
{"formula": "K8Sb2Se", "space_group": "Immm", "property": "band gap", "method": {"name": "HSE06, without phonons or spin–orbit coupling, but for the values that name the coupling", "program": "dft", "known_error": "In our tests on 150 semiconductors to which it gave 1 to 4 eV, HSE06 missed the measured gap by 0.3 eV on average, and was up to about 1 eV too narrow in ionic ones."}, "notes": ["The change that spin–orbit coupling makes to the gap is from HSE06 made self-consistent with it.", "In our tests on 16 gaps under 4 eV, HSE06 with the coupling was 0.2 eV narrower than measured on average, and it can be 1 eV narrower in an ionic crystal.", "Coordinates of k are in the reciprocal axes of the conventional cell."], "values": {"band_gap_eV": 1.13, "gap_type": "indirect, but nearly direct", "valence_top_at": "zone-boundary point k = (0, 0, 1)", "conduction_bottom_at": "Γ", "least_direct_gap_eV": 1.16, "least_direct_gap_at": "Γ", "band_gap_with_spin_orbit_eV": 1.01, "gap_type_with_spin_orbit": "indirect", "least_direct_gap_with_spin_orbit_eV": 1.07}, "structure": {"cell": {"a": 5.894, "b": 7.898, "c": 17.799}, "sites": [["K", "4g", 0, 0.2608, 0], ["K", "4i", 0, 0, 0.1972], ["K", "8l", 0, 0.2446, 0.3565], ["Sb", "4j", 0.5, 0, 0.3234], ["Se", "2b", 0, 0.5, 0.5]], "relaxed_in": "r²SCAN+rVV10", "starting_structure": "a calculated one from the Alexandria database"}, "ground_state": {"method": "r²SCAN+rVV10", "program": "dft", "energy_above_hull_meV_per_atom": 16, "band_gap_eV": 0.92, "band_gap_with_spin_orbit_eV": 0.82, "magnetic_order": "none"}, "run_times": {"this_property": ["HSE06 single point with band energies (11 atoms, 48 k-points, bands at 4 k-points): 42 s on 32 vCPUs (Intel Xeon).", "HSE06 single point with band energies (11 atoms, 9 k-points, bands at 1 k-point): 8 s on 16 vCPUs (AMD EPYC).", "HSE06+SOC single point with band energies (11 atoms, 9 k-points, bands at 1 k-point): 31 s on 16 vCPUs (AMD EPYC).", "Together these used 33 vCPU-minutes."]}}